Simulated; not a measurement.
{"formula": "Cr3Ni7", "space_group": "C2/m", "property": "Bader charges", "method": {"name": "r²SCAN, with Bader's analysis of the density", "program": "our DFT code", "known_error": "In our tests on over 100 crystals, our DFT code's and VASP's mean charges of an element differed by 0.01 e in the median, and by about 0.3 e at most, in perchlorates, where our DFT code's match a calculation with all the electrons."}, "notes": ["Sites are numbered by element in the order of the structure's list, and are given only where an element's atoms differ by 0.05 e or more.", "A Bader charge is not an oxidation state: in a salt it's usually smaller, and in an alloy it also counts how the atoms share the space.", "Our own script averages the atoms' charges, and gives any maximum of the density on a bond between two like atoms of a non-metal or metalloid to those atoms.", "Electrons between the atoms, as in an electride, count as an atom's unless the density has a maximum there.", "The remaining notes are on the crystal's structure and ground state.", "r²SCAN puts the magnetic metals Cr, Fe and Co too low in energy beside many of their compounds, so one that has been made can seem unstable, most of all where that element is among its competing phases.", "r²SCAN can give a metal moments that are too large, or that the real one lacks, and can choose the wrong order."], "values": {"mean_charges_e": {"Cr": 0.76, "Ni": -0.33}, "charges_of_unlike_sites_e": {"Cr1": 0.85, "Cr2": 0.72, "Ni1": -0.29, "Ni2": -0.37, "Ni3": -0.28, "Ni4": -0.35}, "mean_basin_volumes_Å3": {"Cr": 9.9, "Ni": 11.6}}, "structure": {"cell": {"a": 12.777, "b": 3.526, "c": 5.02, "beta": 100.74}, "sites": [["Cr", "2a", 0, 0, 0], ["Cr", "4i", 0.199, 0, 0.6038], ["Ni", "2c", 0, 0, 0.5], ["Ni", "4i", 0.1997, 0, 0.0986], ["Ni", "4i", 0.4012, 0, 0.1992], ["Ni", "4i", 0.4006, 0, 0.7003]], "relaxed_in": "r²SCAN", "starting_structure": "a calculated one from the Alexandria database"}, "ground_state": {"method": "r²SCAN", "program": "our DFT code", "energy_above_hull_meV_per_atom": 33, "magnetic_order": "antiferromagnetic"}, "run_times": {"this_property": ["Our DFT code, r²SCAN single point with Bader charges (20 atoms, 432 k-points, spin-polarised): 3.1 min on 16 vCPUs (AMD EPYC)."]}}